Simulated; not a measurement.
{"formula": "SrMg3Ga", "space_group": "P2_1/m", "property": "optical response and colour of a metal", "method": {"name": "r²SCAN", "program": "dft", "known_error": "In our tests on 21 metals, its reflectance near 633 nm missed the measured one by 4 percentage points in the median, but by 19 to 28 in copper, TiN and AuAl₂, and in an earlier test by 38 in VN."}, "notes": ["The spectrum is that of independent particles, without local fields or spin–orbit coupling. The free electrons' damping isn't calculated, but taken as 0.1 eV. The transitions between bands are smeared by 0.1 eV, and their lifetimes, which would smooth peaks and dips, are left out.", "A reflectance is a flat surface's at normal incidence, and the colour is that of its mirror reflection in daylight. They and ε are means over polarisations. The film is free-standing and has that mean ε, and the sunlight is AM1.5G. The sphere is far smaller than the wavelength, and a value for a range is a mean over photon energy.", "The lowest plasmon is taken as the first energy at which ε₁ rises through zero with an ε₂ under 2, or under 5 if that zero is sharp. The strongest peak of energy loss can lie far higher. Over 8 eV ε₁ often grazes zero, so the plasmon can be many eV wide, and another zero could have counted. Its energy hasn't been tested against measurement."], "structure": {"cell": {"a": 7.611, "b": 4.515, "c": 7.995, "beta": 106.48}, "sites": [["Sr", "2e", 0.1949, 0.25, 0.1777], ["Mg", "2e", 0.0952, 0.25, 0.6421], ["Mg", "2e", 0.6517, 0.25, 0.4741], ["Mg", "2e", 0.6507, 0.25, 0.1035], ["Ga", "2e", 0.4774, 0.25, 0.7429]], "relaxed_in": "r²SCAN", "starting_structure": "a calculated one from the Alexandria database"}, "values": {"unscreened_plasma_energy_of_free_electrons_eV": 3.49, "least_unscreened_plasma_energy_over_polarisations_eV": 2.92, "polarisation_of_plasmon_and_onset": "in the direction in which the crystal conducts best", "lowest_plasmon_eV": 10.98, "interband_onset_eV": null, "reflectance_percent": {"450 nm": 69, "550 nm": 67, "633 nm": 63, "650 nm": 62}, "permittivity_at_633_nm": {"ε1": -5.3, "ε2": 28}, "interband_ε2": {"0.5 eV": 70, "0.75 eV": 51, "1 eV": 33, "1.25 eV": 23, "1.5 eV": 19, "2 eV": 27, "3 eV": 8.6, "5 eV": 2.3}, "plasmonic_quality_−ε1/ε2_at_633_nm": 0.19, "colour_CIELAB": {"L*": 85, "a*": -1, "b*": -2, "C*": 3}, "sunlight_absorbed_by_an_opaque_piece_percent": 35, "daylight_through_a_10_nm_film_percent": 18, "width_of_hyperbolic_range_eV": 0.0, "absorption_of_a_small_sphere_in_water_um2_per_um3": {"400 to 700 nm": 14, "700 to 1350 nm": 5.8}, "mean_interband_ε2_from_800_to_2500_nm": 37}, "ground_state": {"method": "r²SCAN", "program": "dft", "energy_above_hull_meV_per_atom": 26, "magnetic_order": "none"}, "notes_on_the_results": {"notes": ["The free electrons' plasma energy is 3.49 eV (4.2 along b, 3.2 perpendicular to the ab plane and 2.9 along a). The plasmon is given for light polarised in the direction in which the crystal conducts best. That polarisation's ε₁ first rises through zero at 1.43 eV, but with an ε₂ of 12 that is too damped to count as a plasmon. The lowest zero that is sharp, or has little loss, is the plasmon at 10.98 eV.", "Up to 8 eV, the mean ε₂ of the transitions between bands has a local peak of 28 at 1.9 eV. For light polarised in the direction in which the crystal conducts best, the ε₂ of the transitions between bands is already over 1 at 0.3 eV, the lowest energy that is looked at, so no onset is given. A clear window, in which it stays under 1 just above the plasmon, is looked for only where the plasmon lies under 5 eV.", "At 633 nm, by axis, ε is −9.3 + 22i nearly perpendicular to the bc plane, −7.0 + 30i at 9° from c and 0.49 + 32i along b. Depending on the polarisation, the reflectance runs from 61 to 65%, a contrast of 4 points.", "Between 0.5 and 5 eV, a small sphere of it in water absorbs with its most prominent peak at 1.44 eV, where its cross-section for each volume is 8.3 μm² per μm³ and ε is 0.37 + 12i for the polarisation that absorbs most. By 5 eV that cross-section has risen further, to 229. The sphere's plasmon needs ε₁ near −3.5 and a small ε₂.", "From 1.44 eV to 1.96 eV, ε₁ is negative for one polarisation and positive for another, and that is the widest of several such stretches. But to count as hyperbolic it has to be larger in size than ε₂ in both, and no such range is 0.05 eV wide. Within that stretch it comes nearest at 1.82 eV, where ε is −7.1 + 24i perpendicular to the bc plane and 8.3 + 28i along b."]}, "run_times": {"this_property": ["r²SCAN single point with independent-particle optics (10 atoms, 240 k-points, 83 empty bands): 6.3 min on 16 vCPUs (AMD EPYC)."]}}